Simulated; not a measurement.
{"formula": "BaSrCeFeO6", "space_group": "F-43m", "property": "relaxed structure and formation energy", "method": {"name": "r²SCAN+U (U = 1 eV on Ce and 2.5 eV on Fe)", "program": "dft", "known_error": "On oxides and halides of Ce and uranium in our tests, it missed measured formation enthalpies by 0.04 eV per atom on average."}, "notes": ["A learned potential took the relaxation's first steps, and DFT finished it. No distortion of lower symmetry was looked for, except any that an order of spins or orbitals brings, so the crystal may be unstable against one.", "The hull is built from a list of measured and predicted phases of these elements, in the same method. Most of those were relaxed by a learned potential and then loosely by DFT, which in a few left the potential's cell as it was.", "The energies of the metals with a U, and of O₂, F₂ and Cl₂, each have a shift that is fitted to measured formation enthalpies.", "The states at the Fermi level are averaged over about 0.1 eV.", "The formation energy is relative to bcc Ba, fcc Sr (ferromagnetic in r²SCAN, unlike the real metal; the moments lower that metal by about 8 meV per Sr atom), Ce's fitted energy, Fe's fitted energy and O₂'s fitted energy.", "Our list of phases has no other structure of this formula, so none was compared.", "The relaxed crystal is itself among the listed phases, one from the Materials Project.", "r²SCAN+U can choose the wrong magnetic order, or give one to a crystal that really has none."], "caution": "Some of these results are doubtful; see the notes after them.", "structure": {"cell": {"a": 8.295}, "sites": [["Ba", "4a", 0, 0, 0], ["Sr", "4b", 0.5, 0.5, 0.5], ["Ce", "4c", 0.25, 0.25, 0.25], ["Fe", "4d", 0.75, 0.75, 0.75], ["O", "24g", 0.5144, 0.25, 0.25]], "relaxed_in": "r²SCAN+U (U = 1 eV on Ce and 2.5 eV on Fe)", "before_relaxation": {"source": "a calculated one from the Materials Project", "space_group": "F-43m", "cell": {"a": 8.379}, "sites": [["Ba", "4a", 0, 0, 0], ["Sr", "4b", 0.5, 0.5, 0.5], ["Ce", "4c", 0.25, 0.25, 0.25], ["Fe", "4d", 0.75, 0.75, 0.75], ["O", "24g", 0.5125, 0.25, 0.25]]}}, "values": {"formation_energy_eV_per_atom": -2.784, "energy_above_hull_meV_per_atom": 85, "band_gap_eV": 0.0, "states_at_fermi_level_per_eV_per_atom": 0.22, "unenhanced_sommerfeld_coefficient_mJ_per_K2_per_mol_of_atoms": 0.51, "density_g_per_cm3": 6.02, "volume_Å3_per_atom": 14.27, "magnetic_order": "ferromagnetic", "kind_of_order_is_decided_in_this_method": false, "net_moment_μB_per_formula_unit": 4.0, "dimensions_of_bonding": 3, "is_polar": false, "nearest_neighbours_Å": {"Fe–O": 1.95, "Ce–O": 2.19, "Ba–O": 2.94, "Sr–O": 2.94}, "neighbours": {"Ba": "12 O at 2.94 Å [BaO₁₂ cuboctahedron]", "Sr": "12 O at 2.94 Å [SrO₁₂ cuboctahedron]", "Ce": "6 O at 2.19 Å [CeO₆ octahedron]", "Fe": "6 O at 1.95 Å [FeO₆ octahedron]", "O": "1 Fe at 1.95 Å, 1 Ce at 2.19 Å, 2 Sr at 2.94 Å and 2 Ba at 2.94 Å"}, "shortest_distances_of_other_pairs_Å": {"Ba–Ce": 3.59, "Ba–Fe": 3.59, "Sr–Ce": 3.59, "Sr–Fe": 3.59}, "lowest_mixture_of_other_formulas": [{"formula": "Sr2FeO4", "space_group": "I4/mmm", "share_of_atoms": 0.35, "formation_energy_eV_per_atom": -2.517, "structure_is_from": "the Materials Project"}, {"formula": "BaCeO3", "space_group": "Pnma", "share_of_atoms": 0.25, "formation_energy_eV_per_atom": -3.486, "structure_is_from": "the Materials Project"}, {"formula": "BaFeO3", "space_group": "R3m", "share_of_atoms": 0.25, "formation_energy_eV_per_atom": -2.208}, {"formula": "CeO2", "space_group": "Fm-3m", "share_of_atoms": 0.15, "formation_energy_eV_per_atom": -3.768, "structure_is_from": "the Materials Project"}], "energy_above_that_mixture_meV_per_atom": 85}, "notes_on_the_results": {"notes": ["Through its 12 O, Ba shares faces with 6 Sr, 4 Ce and 4 Fe, and corners with 12 Ba. Through its 12 O, Sr shares faces with 6 Ba, 4 Ce and 4 Fe, and corners with 12 Sr. Through its 6 O, Ce shares faces with 4 Ba and 4 Sr, and corners with 6 Fe. Through its 6 O, Fe shares faces with 4 Ba and 4 Sr, and corners with 6 Ce.", "The magnetic order is undecided, since the lowest states are too close to rank with confidence.", "The Fe ions lie on a symmetry axis and, by a rough count from the net moment, may have their d level partly filled. Uniform strains that split it led to no clearly lower state, but no run started from a Jahn–Teller distortion that alternates from ion to ion. So r²SCAN+U could have missed a gap that needs such a distortion, or an order of the orbitals or charges.", "Occupations of the f and d shells' natural orbitals, out of 1 for each spin, with U = 1 eV on Ce and 2.5 eV on Fe: Ce, majority 0.12 × 3, 0.05 × 3, 0.00 and minority 0.10 × 3, 0.05 × 3, 0.00; Fe, majority 0.99 × 3, 0.89 × 2 and minority 0.33 × 2, 0.11 × 3.", "The electrons with a U may settle in several states, and this is the lowest that a search found in this cell.", "Its electrons could fill whole bands, but these overlap the next by at least 1.27 eV.", "The crystal comes out as a metal with its U, which suits insulators: a U favours moments, and an order of charges or orbitals that would open a gap can be missed."]}, "run_times": {"relaxation_and_ground_state": ["r²SCAN+U single point, 20 runs: from 11 s (10 atoms, 6×6×6 k-mesh, light settings) to 2.5 min (20 atoms, 108 k-points, spin-polarised, light settings) on 4 vCPUs (Intel Xeon), summing to 10 min.", "r²SCAN+U single point, 3 runs (spin-polarised): from 11 s (20 atoms, 108 k-points, light settings) to 2.5 min (20 atoms, 432 k-points) on 16 vCPUs, summing to 3.2 min.", "r²SCAN+U search for the lowest filling of the orbitals, 2 runs (10 atoms, 16 k-points, spin-polarised, light settings): 9 to 11 s each on 4 vCPUs (Intel Xeon).", "r²SCAN+U relaxation (10 atoms, 7×7×7 k-mesh, spin-polarised, 5 steps): 31 s on 16 vCPUs (Intel Xeon).", "r²SCAN+U single point with band energies (10 atoms, 864 k-points, bands at 68 k-points, spin-polarised): 12 s on 16 vCPUs (AMD EPYC).", "r²SCAN+U single point with band energies (10 atoms, 864 k-points, bands at 12 k-points, spin-polarised): 92 s on 4 vCPUs (Intel Xeon).", "Together these used 1.8 vCPU-hours."]}}